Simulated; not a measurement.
{"formula": "Ti2V4Ga3N3", "space_group": "C2/c", "property": "magnetic moments under pressure", "method": {"name": "r²SCAN, from cells of slightly less and more volume with the shape and atoms relaxed, at 0 K", "program": "dft", "known_error": "In our tests of r²SCAN on three strongly magnetic metals, the net moment's fall with pressure was within 12% of the measured one in two of them, but three times too small in YFe₂, and in 29 crystals whose d ln m/d ln V was 1 or more, another meta-GGA found no magnetic order in half, and typically differed by a factor of two in the rest."}, "caution": "The crystal's structure or ground state is in some doubt; see the notes after the results.", "structure": {"cell": {"a": 8.88, "b": 5.132, "c": 13.102, "beta": 103.05}, "sites": [["Ti", "8f", 0.0528, 0.0832, 0.9076], ["V", "8f", 0.1108, 0.4184, 0.0819], ["V", "8f", 0.222, 0.4161, 0.4182], ["Ga", "4e", 0, 0.5519, 0.25], ["Ga", "8f", 0.1819, 0.0989, 0.2497], ["N", "4c", 0.25, 0.25, 0], ["N", "8f", 0.0812, 0.2441, 0.5]], "relaxed_in": "r²SCAN", "starting_structure": "a calculated one from the Open Quantum Materials Database"}, "values": {"log_moment_slope_with_log_volume": 5.73, "hydrostatic_bulk_modulus_GPa": 152}, "ground_state": {"method": "r²SCAN", "program": "dft", "energy_above_hull_meV_per_atom": 18, "magnetic_order": "antiferromagnetic"}, "notes_on_the_results": {"notes": ["With 2% less and more volume (steps of 0.02 in ln V), and the shape and atoms relaxed, in the same magnetic order, the pressure changes by +3.16 and −2.90 GPa, which is a bulk modulus of 152 GPa. Each 1% of volume changes a by 0.36%, b by 0.36% and c by 0.28%, and the angles too.", "The integral of the spin density's size, which is 0.40 μB per atom, changes by −12.46% when squeezed and by +10.48% when stretched, so d ln m/d ln V is 5.73.", "The remaining notes are on the crystal's structure and ground state.", "Only some starts reach its moments, and DFT often gives such a metal moments that the real one lacks, so this one's may not be real."]}, "run_times": {"this_property": ["r²SCAN relaxation in a fixed cell, 7 runs (24 atoms, 300 k-points, spin-polarised): from 3.2 min (4 steps) to 11 min (3 steps) on 16 vCPUs (Intel Xeon), summing to 39 min."]}}